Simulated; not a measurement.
{"series": "Al in place of Si at the grain boundaries of CoSi2 (fluorite)", "what_changes": "the boundary", "about": "These values are gathered from the members' own records, and the series may have further members that aren't given here. A pair of members is compared in the methods that have both. The methods disagree on it if two put it in opposite orders, each by more than any stated margin, and it's otherwise too close to tell if one is within that margin. Signs are counted likewise. A percentage is null where the mean size is within the margin. Agreement between methods doesn't show that they're right.", "quantities": [{"quantity": "segregation energy, in eV: the guest's lowest form at the boundary less its lowest in the bulk, so negative where it's bound", "methods_and_checks": ["r²SCAN relaxations, from a learned potential's search, with the other methods as single points on those structures, scaled to their own lattices. They're at 0 K, with one guest in a small periodic cell. A guest is kept to its named sort of site, in the bulk too, though it may prefer another. In our tests on 6 cases in conducting compounds, twice the area moved the lowest segregation energy by 0.03 eV on average (3% of the mean size, and at most 0.05 eV), and the change in the work of separation by 0.02 eV on average (2% of the mean size, and at most 0.03 eV). Harder searches on other potentials found a form over 0.05 eV lower, in the bulk or at the boundary, in 1 of 20 random cases, and on the faces in 1 of 20. The wider cells were of NiAl, RuAl and TiN, the searches were in those, ZrN and TaN, and neither had a silicide or an antisite. Too few measurements could be compared to pass or fail our segregation energies in conducting compounds. Against the only one, a loosely measured free energy in NiAl, r²SCAN bound the guest too strongly, by 438% of the measured size."], "members": [{"member": "Σ3 (112)[1-10] symmetric tilt boundary", "r²SCAN": -0.58, "PBEsol": -0.49, "RPBE": -0.47}, {"member": "Σ9 (221)[1-10] symmetric tilt boundary", "r²SCAN": -0.39, "PBEsol": -0.36, "RPBE": -0.33}, {"member": "Σ11 (113)[1-10] symmetric tilt boundary", "r²SCAN": -0.64, "PBEsol": -0.58, "RPBE": -0.55}, {"member": "Σ5 (310)[001] symmetric tilt boundary", "r²SCAN": -0.63, "PBEsol": -0.57, "RPBE": -0.51}], "agreement": {"margin": 0.05, "all methods": {"on_each_member's_sign": {"agree": 4, "disagree": 0}, "on_each_pair's_order": {"agree": 4, "disagree": 0, "too_close_to_tell": 2}}, "PBEsol against r²SCAN": {"on_each_member's_sign": {"agree": 4, "disagree": 0}, "on_each_pair's_order": {"agree": 4, "disagree": 0, "too_close_to_tell": 2}, "mean_difference": 0.06, "mean_absolute_difference_as_percent_of_the_mean_size": 10.7, "mean_absolute_difference_in_changes_between_members_as_percent_of_their_mean_size": 22.5}, "RPBE against r²SCAN": {"on_each_member's_sign": {"agree": 4, "disagree": 0}, "on_each_pair's_order": {"agree": 4, "disagree": 0, "too_close_to_tell": 2}, "mean_difference": 0.095, "mean_absolute_difference_as_percent_of_the_mean_size": 17.0, "mean_absolute_difference_in_changes_between_members_as_percent_of_their_mean_size": 25.0}}}, {"quantity": "change in the ideal work of separation, in eV for each guest, when the boundary is parted into two free faces, with the guest in its lowest form on or just under either face", "methods_and_checks": ["r²SCAN relaxations, from a learned potential's search, with the other methods as single points on those structures, scaled to their own lattices. They're at 0 K, with one guest in a small periodic cell. A guest is kept to its named sort of site, in the bulk too, though it may prefer another. In our tests on 6 cases in conducting compounds, twice the area moved the lowest segregation energy by 0.03 eV on average (3% of the mean size, and at most 0.05 eV), and the change in the work of separation by 0.02 eV on average (2% of the mean size, and at most 0.03 eV). Harder searches on other potentials found a form over 0.05 eV lower, in the bulk or at the boundary, in 1 of 20 random cases, and on the faces in 1 of 20. The wider cells were of NiAl, RuAl and TiN, the searches were in those, ZrN and TaN, and neither had a silicide or an antisite. Too few measurements could be compared to pass or fail our changes to cohesion in conducting compounds. r²SCAN had the right sign for 0 of 2 guests that mechanical tests find to strengthen NiAl's boundaries, or for 2 of 2 with the guest left where the cut finds it. No other compound was checked."], "members": [{"member": "Σ3 (112)[1-10] symmetric tilt boundary", "note": "So its faces are metastable, and the value of a guest that disturbs them is unsure by up to about 0.9 eV.", "r²SCAN": -0.01, "PBEsol": -0.03, "RPBE": 0.06}, {"member": "Σ9 (221)[1-10] symmetric tilt boundary", "r²SCAN": 0.32, "PBEsol": 0.27, "RPBE": 0.34}, {"member": "Σ11 (113)[1-10] symmetric tilt boundary", "note": "In r²SCAN, on the faces, the cell without the guest is magnetic, which may be an artefact. So its faces are metastable, and the value of a guest that disturbs them is unsure by up to about 0.6 eV.", "r²SCAN": 0.04, "PBEsol": -0.09, "RPBE": 0.12}, {"member": "Σ5 (310)[001] symmetric tilt boundary", "note": "Relaxed again without the guest, the host of the lowest form on the faces ends in another form, 0.20 eV below the clean parted cell in r²SCAN. The guest's energies there count from that host. If it takes that form only once the guest has gone, they're too high by as much. A form on the faces that relaxed about 0.1 eV lower isn't counted, since in it the guest and another defect lie apart. In r²SCAN and RPBE, on the faces, the cell without the guest is magnetic, which may be an artefact. So its faces are metastable, and the value of a guest that disturbs them is unsure by up to about 0.6 eV. ", "r²SCAN": -0.04, "PBEsol": -0.04, "RPBE": 0.01}], "agreement": {"margin": 0.05, "all methods": {"on_each_member's_sign": {"agree": 1, "disagree": 1, "too_close_to_tell": 2}, "on_each_pair's_order": {"agree": 3, "disagree": 1, "too_close_to_tell": 2}}, "PBEsol against r²SCAN": {"on_each_member's_sign": {"agree": 1, "disagree": 0, "too_close_to_tell": 3}, "on_each_pair's_order": {"agree": 3, "disagree": 0, "too_close_to_tell": 3}, "mean_difference": -0.05, "mean_absolute_difference_as_percent_of_the_mean_size": 48.8, "mean_absolute_difference_in_changes_between_members_as_percent_of_their_mean_size": 37.2}, "RPBE against r²SCAN": {"on_each_member's_sign": {"agree": 1, "disagree": 0, "too_close_to_tell": 3}, "on_each_pair's_order": {"agree": 4, "disagree": 0, "too_close_to_tell": 2}, "mean_difference": 0.055, "mean_absolute_difference_as_percent_of_the_mean_size": 53.7, "mean_absolute_difference_in_changes_between_members_as_percent_of_their_mean_size": 17.7}}}]}